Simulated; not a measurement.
{"material": "amorphous Hf₃₁Y₂₉Zr₂₆Al₁₄ oxide", "nominal_atomic_percent": {"Al": 5.03, "Hf": 11.13, "O": 64.09, "Y": 10.41, "Zr": 9.34}, "how_its_cells_were_made": "The learned potential PET-MAD-S 1.6 cooled 6 melts of about 101 atoms (starting temperature 4400 to 4500 K) at 98 to 99 K/ps, with its pressure corrected to DFT's, to 45% of their starting temperature, and then to 300 K in a few ps. VASP, in r²SCAN+rVV10 without spin, then relaxed each glass's atoms and volume at 0 K. Springs kept the hot anions from pairing. So fast a quench leaves more disorder than a real glass has, and the composition may really crystallise or unmix.", "cell": "Number 5 of 6. One cell's values scatter about the glass's.", "atoms_in_the_cell": {"Al": 5, "Hf": 11, "O": 66, "Y": 11, "Zr": 10}, "structure": {"method": "A learned potential's quench, last relaxed in r²SCAN+rVV10 by our DFT code.", "cubic_cell_side_angstrom": 10.932, "positions_angstrom": {"Al": [[3.52, 9.5, 6.93], [8.04, 7.66, 4.4], [0.82, 0.79, 4.09], [0.9, 2.95, 6.5], [3.76, 3.24, 9.8]], "Hf": [[9.19, 4.91, 7.93], [1.4, 5.17, 10.07], [5.36, 1.74, 7.83], [0.94, 4.93, 2.58], [8.89, 1.96, 6.65], [6.38, 4.77, 2.29], [10.85, 7.97, 9.3], [10.85, 9.54, 6.2], [7.41, 3.03, 9.78], [10.7, 2.35, 9.96], [9.6, 2.54, 2.13]], "O": [[10.67, 4.28, 9.13], [4.63, 5.68, 2.65], [10.37, 9.56, 2.2], [10.67, 3.6, 3.64], [0.74, 2.1, 8.01], [3.73, 9.64, 8.78], [3.67, 7.72, 6.73], [10.84, 0.32, 9.79], [8.42, 4.28, 2.47], [10.03, 0.46, 6.1], [10.73, 4.16, 1.04], [6.97, 7.95, 9.77], [2.05, 6.47, 3.49], [6.85, 8.1, 5.71], [2.35, 3.5, 2.75], [7.21, 6.0, 4.09], [3.44, 4.99, 9.66], [9.84, 9.08, 10.63], [4.41, 9.49, 5.16], [4.97, 1.09, 3.15], [1.78, 3.08, 10.37], [6.45, 3.52, 0.67], [8.66, 5.82, 6.13], [7.64, 3.57, 7.63], [1.47, 9.02, 10.05], [9.32, 6.8, 8.48], [10.88, 6.55, 10.73], [7.75, 8.46, 2.84], [10.21, 6.19, 3.15], [9.86, 9.19, 7.94], [6.52, 1.15, 9.58], [4.85, 10.2, 0.94], [8.9, 2.4, 0.15], [7.72, 1.59, 2.59], [1.58, 1.96, 5.21], [4.69, 0.04, 7.0], [7.68, 10.44, 0.94], [10.14, 3.63, 6.4], [7.16, 10.66, 4.31], [5.48, 3.56, 9.08], [5.68, 3.6, 3.79], [1.9, 4.38, 6.24], [7.02, 1.13, 6.42], [2.03, 0.7, 2.76], [3.54, 1.95, 8.58], [8.01, 3.13, 5.01], [4.1, 2.37, 0.41], [4.36, 7.48, 0.09], [6.34, 6.2, 7.76], [1.78, 9.95, 7.04], [9.49, 8.63, 4.83], [0.23, 1.54, 1.01], [1.04, 10.01, 4.51], [7.27, 9.76, 7.79], [1.39, 6.53, 8.49], [4.24, 5.42, 5.59], [2.22, 8.82, 1.73], [8.99, 1.8, 8.68], [8.07, 4.94, 9.78], [6.9, 6.27, 0.98], [4.73, 8.25, 2.79], [2.38, 0.23, 0.06], [5.11, 2.76, 6.09], [2.05, 5.65, 0.99], [10.09, 0.97, 3.38], [0.83, 7.55, 5.83]], "Y": [[9.1, 5.72, 0.7], [6.42, 8.47, 1.07], [0.48, 8.11, 3.53], [5.67, 5.88, 9.84], [6.33, 4.68, 6.1], [8.54, 10.57, 9.55], [3.45, 3.53, 4.73], [4.92, 7.3, 4.75], [5.97, 1.2, 1.04], [3.72, 10.21, 3.12], [1.94, 0.41, 8.7]], "Zr": [[6.5, 1.82, 4.31], [6.32, 10.1, 6.05], [0.5, 10.2, 0.61], [3.45, 9.33, 10.64], [3.35, 6.95, 1.87], [9.18, 4.78, 4.42], [8.59, 10.39, 2.8], [2.2, 6.38, 6.63], [7.62, 7.75, 7.91], [2.33, 2.04, 1.27]]}}, "density": {"method": "The volume that VASP's r²SCAN+rVV10 gave after the learned potential's quench.", "known_error": "It was 4% from the measured density (root mean square) in 45 oxide glasses and dense films.", "g_per_cm3": 6.41}, "thermal_conductivity": {"method": "Calculated by the harmonic theory of Allen and Feldman, in r²SCAN+rVV10 without spin, by our plane-wave PAW DFT code. That relaxed the cell's atoms again at its volume, to 0.003 eV/Å, and found its force constants by perturbation theory, at 500 eV and Γ. They were interpolated to 4×4×4 wavevectors, with the long-ranged forces of the Born charges. A mode's diffusivity sums its couplings to the others by the heat flux, and we gave that sum's delta function a Gaussian's standard deviation of 1.1 meV, which is four spacings of the lower half of the modes. The modes have Bose–Einstein statistics, and the structure is frozen at every temperature. Anharmonicity, the long free paths of sound waves, any electrons' heat and a film's interfaces are left out.", "known_error": "It usually reads low, and it failed its check on films. For about 55 bulk oxide glasses at room temperature, it gave a median 0.8 of the measured value, and 0.65 to 1.1 for eight in ten. About a quarter of those were measured as diffusivities, which we multiplied by our own heat capacities. For 19 oxide and nitride films the median was 0.8 too, but that range was 0.5 to 1.6, and it predicted the changes between one laboratory's films no better than assuming none. In–Zn and In–Ga–Zn oxides read 0.45 to 0.75, and no oxide of Hf or Zr could be checked. Other temperatures are nearly unchecked, and the cold values can be much lower still, as Si₃N₄'s was at 100 K.", "at_300_k_w_per_m_k": 0.917, "along_x_y_and_z_at_300_k_w_per_m_k": [0.878, 0.964, 0.908], "by_temperature_w_per_m_k": {"100 K": 0.451, "150 K": 0.631, "200 K": 0.761, "250 K": 0.852, "300 K": 0.917, "400 K": 0.997, "500 K": 1.04, "600 K": 1.07}}, "dielectric_response": {"method": "Perturbation theory in r²SCAN+rVV10 by our DFT code, on a shifted 2×2×2 mesh, with the ions' part from the harmonic modes at Γ. One soft mode can dominate that part in a cell.", "known_error": "These weren't themselves checked against measurements. In 356 oxide cells both constants were a median 2% above those of a method in VASP, whose static constant erred by about 25% against measured oxides. That one was 1.6 to 1.8 times too high for five of nine films with much La or Zr, and only 0.4 to 0.6 of the four highest measured constants, those of Nb₂O₅, SrTa₂O₆, LaLuO₃ and a bismuth borate.", "electronic_dielectric_constant": 4.17, "static_dielectric_constant": 20.4, "mean_born_charges_e": {"Al": 3.05, "Hf": 4.94, "O": -2.44, "Y": 3.85, "Zr": 4.89}}, "run_times": ["r²SCAN+rVV10 relaxation, perturbation theory with a field and Allen–Feldman sums in our DFT code (103 atoms): 711 s on 16 vCPUs (AMD EPYC)."]}